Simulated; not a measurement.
{"formula": "Ag2GeTeS2", "space_group": "Imm2", "property": "point defect", "of": {"defect": "Sb on Ge's site"}, "method": {"name": "HSE06 supercell at one k-point, with the atoms held where r²SCAN+rVV10 left them after a search in PBEsol, and corrected for its size", "program": "VASP 6.6.1, with our DFT code for the band gap and the permittivities, our DFT code for the step to the valence-band top, and pydefect 0.10.1 for the correction", "known_error": "Twenty donors' levels were 0.13 eV from measured ones on average, but the eight deeper than 0.1 eV were 0.3 off and the worst 1.2. Any check of this hybrid's levels against measurement, here or in the notes, used r²SCAN's step from the supercell's highest filled level to the valence-band top. None was repeated with the hybrid's own step, which is used here. That step is calculated in our DFT code, and is taken to be the same in VASP."}, "notes": ["Charges from +1 to −1 were calculated, in a supercell of 48 atoms whose images lie 10.2 Å apart. There, at one mean-value k-point, away from Γ, VASP relaxed twelve defect structures with PBEsol, and then, with r²SCAN+rVV10, the best at each charge that the defect held. A relaxation stops, often at its first step in the second functional, once it is predicted to gain under 4 meV more in the first or 8 meV in the second, and that gain is counted. One that runs out of steps may have up to 50 meV left. The size correction (after Kumagai and Oba) uses a static permittivity of 9.9 to 12.3 by axis, from our DFT code's perturbation theory with r²SCAN. That functional gives this crystal a direct gap of only 0.42 eV, so the permittivity is a rough one, from a coarse k-mesh that avoids the points of high symmetry.", "Only the nearest neighbours are listed, so longer bonds may be left out.", "The remaining notes are on the crystal's structure and ground state.", "r²SCAN+rVV10 puts Cu's and Ag's filled d levels too high, so such a compound's gap is typically 0.6 to 1.1 eV too narrow, and can close."], "caution": "Some of these results are doubtful; see the notes after them.", "values": {"host_band_gap_eV": 0.98, "stable_charges": [1, 0, -1], "transition_levels": [{"charges": "+1/0", "above_valence_band_eV": 0.64, "below_conduction_band_eV": 0.34}, {"charges": "0/-1", "above_valence_band_eV": 0.84, "below_conduction_band_eV": 0.15}]}, "structure": {"cell": {"a": 4.113, "b": 11.938, "c": 6.065}, "sites": [["Ag", "4d", 0, 0.3204, 0], ["Ge", "2a", 0, 0, 0.0779], ["Te", "2b", 0, 0.5, 0.3006], ["S", "4d", 0, 0.1577, 0.2643]], "relaxed_in": "r²SCAN+rVV10", "starting_structure": "a calculated one, made by putting other elements into a structure from the Materials Project or the Crystallography Open Database and relaxing it with the learned potential PET-OMat"}, "ground_state": {"method": "r²SCAN+rVV10", "program": "our DFT code", "energy_above_hull_meV_per_atom": 37, "magnetic_order": "none"}, "notes_on_the_results": {"notes": ["VASP then ran HSE06 on three of the defect's structures and on the perfect cell, with the atoms held. Those are the states that were stable in r²SCAN or might become so, and the hybrid hasn't tested any other charge. The valence-band top is the perfect cell's highest level, moved by HSE06's own step from its k-point to the true top, and the gap of 1.0 eV is HSE06's by our DFT code. These values leave out spin–orbit coupling, which hardly changes the ground state's gap. The step from the perfect cell's highest filled level to the valence-band top is 0.41 eV, by two HSE06 runs in our DFT code on r²SCAN+rVV10's structures: the perfect supercell at its one k-point, and the crystal's own cell on a k-mesh. Having only one k-point shifts that level, usually downwards through the exact exchange, and counting the step from it cancels that error.", "As the Fermi level rises through the gap, the defect's charge goes from +1 to 0, then −1. (+1/0) lies 0.64 eV above the valence-band top and 0.34 eV below the conduction-band bottom. (0/−1) lies 0.84 eV above the valence-band top and 0.15 eV below the conduction-band bottom.", "Counting from the valence-band top, the study from r²SCAN+rVV10's energies, in the same gap, has (+1/0) at 0.56 eV; (0/−1) at 0.83 eV.", "At a charge of +1, it has 2 S at 2.37 Å and 2 Te at 2.81 Å, where Ge had 2 S at 2.20 Å and 2 Te at 2.66 Å. At a charge of 0, with one unpaired electron and 84% of the atoms' spin on two Te, two S and one Sb, it has 2 S at 2.44 Å and 2 Te at 2.98 Å, where Ge had 2 S at 2.20 Å and 2 Te at 2.66 Å. At a charge of −1, it has 2 S at 2.45 Å and 1 Te at 2.91 Å, where Ge had 2 S at 2.20 Å and 2 Te at 2.66 Å (of which 1 Te is now 3.79 Å away), and lies 1.4 Å off the site.", "Not every starting structure settled in the search for a distortion that traps an electron at a charge of +1, so a lower state at a charge of 0 may have been missed.", "The charge 0 is stable by only 0.10 eV, which is within this method's error, so it may not be stable at all."]}, "run_times": {"this_property": ["Our DFT code, r²SCAN single point, 2 runs (6 atoms): 9 s (64 k-points) and 15 s (240 k-points) on 4 vCPUs (AMD EPYC).", "Our DFT code, r²SCAN single point with band energies, 2 runs (6 atoms, 144 k-points): 9 s (bands at 4 k-points) and 29 s (bands at 162 k-points) on 4 vCPUs (AMD EPYC).", "Our DFT code, HSE06 single point with band energies (6 atoms, 135 k-points, bands at 1 k-point): 70 s on 16 vCPUs (AMD EPYC).", "Our DFT code, HSE06 single point (6 atoms, 135 k-points): 60 s on 16 vCPUs (AMD EPYC).", "Our DFT code, r²SCAN single point with band energies (6 atoms, 135 k-points, bands at 4 k-points): 11 s on 4 vCPUs (Intel Xeon 6975P-C).", "Our DFT code, r²SCAN DFPT permittivity and Born charges with their ground state (6 atoms, 48 k-points): 1.7 min on 4 vCPUs (AMD EPYC).", "Our DFT code, r²SCAN DFPT Γ-point phonons with their ground state (6 atoms, 48 k-points): 5.9 min on 4 vCPUs (AMD EPYC 9R45).", "pydefect, finite-size charge corrections, 20 runs: 2 to 4 s each on 4 vCPUs, summing to 46 s.", "Our DFT code, HSE06 single point of the perfect supercell for the step to the valence-band top (48 atoms, 1 k-point): 13 s on 16 vCPUs (Intel Xeon).", "Our DFT code, HSE06 single point with band edges for the step to the valence-band top (6 atoms, 175 k-points): 13 s on 16 vCPUs (Intel Xeon).", "Its runs, timed or not, include those on the perfect crystal, and the semilocal search for the defect's structures."]}}